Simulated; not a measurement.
{"formula": "LaRu2PN", "space_group": "Cmcm", "property": "phonon-limited electrical resistivity", "method": {"name": "Harmonic phonons and their coupling to the electrons by linear response in r²SCAN, without spin–orbit coupling, and then the Boltzmann equation, whose result our own script scales to the converged plasma energy", "program": "dft", "known_error": "In our tests it gave 0.35 to 1.6 times the measured resistivities of 37 compounds, and typically 0.85 times."}, "notes": ["The mesh of phonons stands for a supercell 11 Å wide. The electrons' smearing of 0.4 eV, with which the phonons were calculated, can hide a weak charge-density wave. For the sums over the Fermi surface, the phonons and their coupling were interpolated onto a much denser mesh.", "The resistivity that is given without an axis is the inverse of the conductivity's mean over directions, the mean free path is a mean too, and the plasma energy a root mean square.", "The mean free path isn't scaled to the converged plasma energy, and its convergence with the mesh for the Fermi surface wasn't checked. With an eighth of the points on the mesh for the Fermi surface, the resistivity comes out within 1%, and the wire's differs by under 1%. The full mesh's density of states is within 3% of the converged one. The phonons' own mesh wasn't refined. At q = (0, 1, 0), q = (0, 1, 0.5), q = (0.5, 0.5, 0) and q = (0.5, 0.5, 0.5) in the reciprocal axes of the cell that is given, where a distortion would double the primitive cell, the phonons are merely interpolated, so an instability there could be missed.", "In our tests on 20 superconductors, λ in r²SCAN was typically 1.5 times the value inferred from experiment."], "caution": "Some of these results are doubtful; see the notes after them.", "values": {"resistivity_300K_microohm_cm": 68, "resistivity_by_axis_300K_microohm_cm": {"a": 100, "b": 52, "c": 67}, "resistivity_rise_300K_percent_per_K": 0.38, "resistivity_77K_microohm_cm": 10, "resistivity_of_8nm_wire_along_best_of_three_axes_300K_microohm_cm": 64, "current_weighted_mean_free_path_300K_nm": 2.4, "drude_lifetime_300K_fs": 5.2, "electronic_thermal_conductivity_by_wiedemann_franz_300K_W_per_m_K": 11, "plasma_energy_eV": 3.7, "plasma_energy_by_axis_eV": {"a": 3.0, "b": 4.0, "c": 4.0}, "root_mean_square_fermi_speed_1e6_m_per_s": 0.36, "states_of_both_spins_at_fermi_level_per_eV_per_atom": 0.61, "electron_phonon_coupling_lambda": 0.85, "transport_electron_phonon_coupling": 0.86, "phonon_energy_below_which_half_of_the_transport_coupling_lies_meV": 15, "phonon_energy_below_which_half_of_the_resistivity_at_77K_lies_meV": 12}, "structure": {"cell": {"a": 3.805, "b": 11.257, "c": 7.098}, "sites": [["La", "4c", 0, 0.4571, 0.25], ["Ru", "8f", 0, 0.1688, 0.0535], ["P", "4c", 0, 0.7287, 0.25], ["N", "4a", 0, 0, 0]], "relaxed_in": "r²SCAN", "starting_structure": "a calculated one, made by putting other elements into a structure from the Materials Project or the Crystallography Open Database and relaxing it with the learned potential PET-OMat"}, "ground_state": {"method": "r²SCAN", "program": "dft", "energy_above_hull_meV_per_atom": 188, "magnetic_order": "none"}, "notes_on_the_results": {"notes": ["In μΩ cm, the resistivity is 1207 times the transport coupling, λ_tr, over the square of the plasma energy in eV, times 0.93 for how fully 300 K excites the phonons, and times 0.97 for the rest: the current favours the states that scatter least, and the bands change within kT of the Fermi level. The rise with temperature and the value at 77 K are by Ziman's formula, which at 77 K lay 10 to 80% above the full Boltzmann equation in our tests.", "The mean free path is so short that a real crystal's resistivity would begin to saturate, below the value given. The wire is a square one along b, the best of three directions at right angles, whose walls scatter every electron diffusely. Wires in other directions may differ: in our two tests on cubic metals, they gave up to 7% more in NiAl, and about twice as much in ReO₃."]}, "run_times": {"this_property": ["r²SCAN single point, 2 runs (10 atoms): 7 s (72 k-points) and 36 s (540 k-points) on 4 vCPUs (Intel Xeon).", "r²SCAN relaxation (10 atoms, 240 k-points, 2 steps): 10 s on 16 vCPUs (Intel Xeon).", "r²SCAN DFPT electron–phonon coupling with its ground state, Boltzmann resistivity and Eliashberg equations (10 atoms, 270 k-points, 10-point q-mesh, 5,120-point fine k- and q-mesh): 74 min on 60 vCPUs (Intel Xeon).", "Together these used 74 vCPU-hours."]}}